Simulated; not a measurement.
{"formula": "K3H5P4O14", "space_group": "C2/c", "property": "orbital make-up of the electronic states", "method": {"name": "r²SCAN, with Löwdin's projections of the states", "program": "our DFT code", "known_error": "In our tests on 61 crystals, our DFT code and VASP agreed within 0.05 eV on a centre and 1 point on a share nine times in ten, but another choice of orbitals often changes a share by 10 to 60% of itself, and typically moves a centre by 0.1 eV, or by 0.3 for an early metal's d and 0.7 for a metal's p."}, "notes": ["Our DFT code projects the states on free atoms' orbitals, made orthogonal by Löwdin's method, and our own script averages over energy, so counts and shares are approximate.", "A shell's centre is the mean energy of the middle 80% of its filled states, over all its element's atoms, and its marks are the means around their 10% and 90% points. Its count includes its share of the bonds, so a formally empty shell has one too.", "What a shell has below the lowest energy that is counted, as in the 2s bands of N, O and F, is left out, so its count can be short.", "Energies are from the valence-band top, and states are counted down to −12 eV, or −17 for K 3p. A shell may have gaps between its marks, so its centre is a mean and needn't be a level. Weight in a distant band can pull a mark far out, and the centre too.", "The shares of the highest filled and the lowest empty state are means over any states that are degenerate with them. Those within 0.3 eV can differ, since a flatter band nearby can outweigh that state.", "The remaining notes are on the crystal's structure and ground state.", "The gap in r²SCAN is typically 20 to 30% too narrow, by our tests."], "caution": "Some of these results are doubtful; see the notes after them.", "structure": {"cell": {"a": 17.195, "b": 8.937, "c": 10.949, "beta": 128.98}, "sites": [["K", "4e", 0, 0.4402, 0.25], ["K", "8f", 0.1519, 0.0545, 0.3851], ["H", "4a", 0, 0, 0], ["H", "8f", 0.1733, 0.3196, 0.0532], ["H", "8f", 0.2501, 0.0316, 0.734], ["P", "8f", 0.0323, 0.2392, 0.9844], ["P", "8f", 0.1782, 0.3088, 0.6902], ["O", "8f", 0.0095, 0.0786, 0.9212], ["O", "8f", 0.0688, 0.2534, 0.1478], ["O", "8f", 0.0674, 0.3363, 0.6367], ["O", "8f", 0.1012, 0.3144, 0.9544], ["O", "8f", 0.1738, 0.3152, 0.5502], ["O", "8f", 0.2185, 0.1666, 0.788], ["O", "8f", 0.2374, 0.4424, 0.808]], "relaxed_in": "r²SCAN", "starting_structure": "a measured one from the Crystallography Open Database"}, "values": {"filled_shells": {"K 3p": {"electrons_per_atom": 6.0, "centre_eV": -10.47, "lower_mark_eV": -10.6, "upper_mark_eV": -10.3}, "H 1s": {"electrons_per_atom": 0.4, "centre_eV": -7.33, "lower_mark_eV": -9.7, "upper_mark_eV": -4.4}, "P 3p": {"electrons_per_atom": 1.1, "centre_eV": -5.11, "lower_mark_eV": -8.9, "upper_mark_eV": -1.9}, "O 2p": {"electrons_per_atom": 5.0, "centre_eV": -2.7, "lower_mark_eV": -7.1, "upper_mark_eV": -0.4}}, "shares_within_0.3_eV_of_the_valence_band_top_percent": {"O 2p": 98, "P 3p": 1, "the rest": 2}, "shares_within_0.3_eV_of_the_conduction_band_bottom_percent": {"H 1s": 6, "O 2p": 4, "the rest": 90}, "shares_of_the_highest_filled_state_percent": {"O 2p": 98, "the rest": 1}, "shares_of_the_lowest_empty_state_percent": {"H 1s": 6, "O 2p": 2, "the rest": 91}}, "ground_state": {"method": "r²SCAN", "program": "our DFT code", "energy_above_hull_meV_per_atom": 0, "magnetic_order": "none"}, "notes_on_the_results": {"notes": ["The highest energy at which K 3p holds most of the states is −10.27 eV, and the next band begins 0.05 eV above that.", "The rest of the states lies in shells that aren't named, such as most elements' outer s, or in no orbital, as between the atoms. At the conduction-band bottom it is so large that the named shells are a poor description. Most metals' empty p shells aren't projected on, so their neighbours' counts and shares take in part of that weight."]}, "run_times": {"this_property": ["Our DFT code, r²SCAN single point with density of states (52 atoms, 4×4×4 k-mesh, 8×8×8 k-mesh for the density of states): 2.9 min on 16 vCPUs (AMD EPYC)."]}}